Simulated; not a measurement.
{"formula": "C8H3ClO3", "space_group": "P-1", "property": "effective masses", "method": {"name": "r²SCAN+rVV10 without spin–orbit coupling or phonons, as the bare bands' conductivity masses, averaged over each edge's carriers at 300 K", "program": "The DFT code and BoltzTraP2 26.3.1"}, "notes": ["A carrier's mass is the harmonic mean over directions.", "The distance to the next band is the least at one k-point, among the states within 0.1 eV of the edge.", "A density-of-states mass gives the effective density of states at 300 K, and can lie under the conductivity mass where a band isn't parabolic.", "Values are capped at 50 mₑ. A heavier mass is only rough, and the interpolation's noise can make it far too light.", "Coordinates of k are in the reciprocal axes of the conventional cell.", "The remaining notes are on the crystal's structure and ground state.", "In a crystal of molecules, the gap in r²SCAN+rVV10 was typically 35 to 45% narrower than by G₀W₀ in our tests."], "values": {"electron_mass_mₑ": 18, "electron_masses_by_direction_mₑ": {"at 6° from a": 11, "at 7° from b": 18, "at 6° from the normal to the ab plane": 42}, "electron_density_of_states_mass_mₑ": 8.7, "effective_density_of_conduction_states_at_300_K_per_cm3": 6.5e+20, "conduction_bottom_at": "zone-boundary point k = (0, 0.5, 0)", "distance_to_the_next_conduction_band_eV": 0.0, "hole_mass_mₑ": 4.8, "hole_masses_by_direction_mₑ": {"at 2° from a": 1.7, "at 8° from b": 25, "normal to the ab plane": "over 50"}, "hole_density_of_states_mass_mₑ": 6.6, "effective_density_of_valence_states_at_300_K_per_cm3": 4.3e+20, "valence_top_at": "zone-boundary point k = (0, 0.5, 0.5)", "distance_to_the_next_valence_band_eV": 0.08}, "structure": {"cell": {"a": 6.845, "b": 7.646, "c": 13.924, "alpha": 76.68, "beta": 87.8, "gamma": 84.62}, "sites": [["C", "2i", 0.0058, 0.3754, 0.1582], ["C", "2i", 0.0327, 0.4651, 0.2388], ["C", "2i", 0.0499, 0.1984, 0.0072], ["C", "2i", 0.1088, 0.0339, 0.6754], ["C", "2i", 0.1288, 0.7091, 0.9751], ["C", "2i", 0.1553, 0.6159, 0.9], ["C", "2i", 0.1819, 0.2777, 0.1441], ["C", "2i", 0.2087, 0.1882, 0.0682], ["C", "2i", 0.2683, 0.1203, 0.6149], ["C", "2i", 0.3001, 0.159, 0.5137], ["C", "2i", 0.3185, 0.2978, 0.2185], ["C", "2i", 0.3221, 0.1049, 0.7794], ["C", "2i", 0.4001, 0.161, 0.6783], ["C", "2i", 0.3961, 0.725, 0.4568], ["C", "2i", 0.4288, 0.7612, 0.3549], ["C", "2i", 0.4711, 0.2382, 0.4782], ["H", "2i", 0.0646, 0.1352, 0.9451], ["H", "2i", 0.1975, 0.1276, 0.464], ["H", "2i", 0.2931, 0.5416, 0.8883], ["H", "2i", 0.3465, 0.1145, 0.0557], ["H", "2i", 0.3249, 0.7307, 0.3057], ["H", "2i", 0.5046, 0.2704, 0.3998], ["O", "2i", 0.0329, 0.0297, 0.3455], ["O", "2i", 0.0721, 0.4283, 0.7283], ["O", "2i", 0.1466, 0.0299, 0.7739], ["O", "2i", 0.2219, 0.4102, 0.2745], ["O", "2i", 0.3832, 0.1149, 0.8572], ["O", "2i", 0.4854, 0.2388, 0.2349], ["Cl", "2i", 0.1836, 0.6325, 0.5054], ["Cl", "2i", 0.3223, 0.7127, 0.0506]], "relaxed_in": "r²SCAN+rVV10", "starting_structure": "a measured one from the Crystallography Open Database"}, "ground_state": {"method": "r²SCAN+rVV10", "program": "dft", "energy_above_hull_meV_per_atom": 249, "magnetic_order": "none"}, "notes_on_the_results": {"notes": ["The valence band comes within 0.02 eV of its top at the zone-boundary point k = (0, 0.5, 0) too.", "Holes, whose edge lies at the zone-boundary point k = (0, 0.5, 0.5): 1.71 mₑ at 2° from a, 24.8 at 8° from b and 10000 normal to the ab plane, with a harmonic mean of 4.80. Their band comes within 0.02 eV of that edge at the zone-boundary point k = (0, 0.5, 0), where the gap counts as direct. Their density-of-states mass, with all bands and valleys, is 6.64 mₑ. At the edge's own wavevector, the next band lies 0.14 eV lower. Among the states within 0.1 eV of the edge, that vertical distance falls to about 0.08 eV.", "The remaining notes are on the crystal's structure and ground state.", "Its volume ends 7% smaller than in the measured structure from which it began. The calculation leaves out thermal and zero-point expansion."], "on_the_method": {"known_error": "We have no test on crystals of molecules or on bands as narrow as its electrons' and holes', whose masses depend strongly on the functional, and whose real carriers often hop as small polarons."}}, "run_times": {"this_property": ["r²SCAN+rVV10 single point with band energies, 5 runs (60 atoms, 18 k-points): from 11 s (bands at 1 k-point) to 2.4 min (bands at 320 k-points) on 16 vCPUs (Intel Xeon), summing to 5.9 min.", "BoltzTraP2, band interpolation and Boltzmann transport (60 atoms, 8 bands, 301 irreducible k-points): 3 s on 4 vCPUs (AMD EPYC).", "Together these used 95 vCPU-minutes."]}}